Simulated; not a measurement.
{"material": "amorphous MgAl₂O₄", "defect": "electrons trapped by the film itself, singly and as a closed-shell pair", "method": "These results are calculated by density functional theory, in the hybrid HSE06 unless a key names another functional. The film is modelled by 6 periodic cells, with no surface, which were chosen from 8 for a low energy and a wide gap. First the learned potential PET-MAD-S 1.6 quenched them from the melt at about 60 K/ps, with springs to keep hot anions from pairing. r²SCAN then aged each by keeping whichever of over 100 local disturbances lowered it, and r²SCAN+rVV10 relaxed it to zero stress. Plain r²SCAN then relaxed its atoms once more. Each site is one cell, with the deepest trap that was found in it at each charge. A pair can lie elsewhere than a single carrier, or switch several bonds, so U needn't be one trap's. Our plane-wave PAW DFT code relaxed each charge at fixed volume and spin, first in r²SCAN (500 eV) from distorted starts and from the neighbouring charges' structures, and then in HSE06 (450 eV) from the best of those, at the k-point (¼, ¼, ¼), with Γ too for the band edges. Spin–orbit coupling and zero-point motion are left out. Charged cells have Kumagai and Oba's correction, and vertical levels that of Gake et al., both in our own code, with the film's dielectric constants from perturbation theory in r²SCAN, at Γ in one to three of its cells.", "known_error": "In our tests, mostly on vacancies, H and main-group guests in oxides and nitrides, a site's thermodynamic level in HSE06 moved by 0.05 eV in VASP at the same structures (root mean square), by 0.2 in a cell four times as large, and by 0.2 with 60% more starts, which moved a mean of six sites by 0.1. Most hardly moved, and a few by 1 eV or more. Those starts moved HSE06's vertical levels by 0.4 eV, and formation energies in both HSE06 and r²SCAN by 0.2, apart from two sites in Si₃N₄. Where we compared them, HSE06's gaps of such cells lay from about 1.5 eV under measured ones (SiO₂ and AlN) to about 1 over (Nb₂O₅), so whether a level near an edge is in a real film's gap isn't settled.", "check_against_measurements": "In HSE06, eleven vertical levels in amorphous oxides were 0.9 eV from measured absorption, photoemission and detrapping energies (root mean square), which misses our bar of 0.6, though an absorption also has the attraction that these leave out. The error in a change was 1.2 eV, against 2.1 for predicting none. HSE06's thermodynamic levels in two silicate glasses failed against redox potentials in melts: under 80% of pairs were in order, and changes were worse than predicting none. A melt compensates each charge and these cells don't, and the errors follow the defect's charge, by about 1 eV for each unit.", "definitions": "A level is the Fermi level at which two relaxed charges are equal in energy, whatever barrier lies between them. A vertical level keeps the atoms of its first charge, and has no attraction between electron and hole. Each method's edges are its own highest filled and lowest empty levels of the same cell with nothing added. They can be tail states, and they and the film's own traps can lie on the miscoordinated atoms that a fast quench leaves. U is the level at which a charge gains an electron less that at which it loses one. A carrier counts as spread if under about half of it lies in a sphere of 15 atoms' volume. So small a cell can't hold a shallow, hydrogen-like state. A state with no unpaired electron is spin-restricted. Each method has its own state of each charge, which is the lowest that it found, except that one with a spread carrier has to be 0.7 eV lower to count. Charges that weren't tried can be lower, as the film itself can trap further carriers. A bond is any contact within 0.45 Å of the covalent radii's sum that no third atom bridges at over 80°. An atom's spin or share is that in its Voronoi cell.", "charges_tried": ["0", "−1", "−2"], "site": "6 of 6", "the_host_cells_atoms_by_number_of_bonds_in_r2scan": {"Al": {"4": 23, "5": 6, "6": 1}, "Mg": {"4": 3, "5": 10, "6": 2}, "O": {"2": 1, "3": 36, "4": 23}}, "structure_before_relaxing_made_from_the_r2scan_host": {"lattice_angstrom": [[10.777, 0.455, 0.009], [0.46, 10.719, 0.26], [0.009, 0.255, 10.437]], "positions_angstrom": {"Al1": [5.58, 5.84, 9.17], "Al2": [3.42, 5.68, 2.55], "Al3": [3.19, 7.6, 10.4], "Al4": [10.91, 7.43, 4.45], "Al5": [8.45, 6.9, 9.33], "Al6": [9.54, 1.16, 0.2], "Al7": [2.92, 4.73, 9.94], "Al8": [7.82, 10.44, 2.09], "Al9": [3.44, 0.63, 5.79], "Al10": [1.06, 5.34, 6.93], "Al11": [5.1, 0.59, 8.4], "Al12": [5.46, 10.96, 3.28], "Al13": [1.21, 2.28, 7.05], "Al14": [6.69, 5.85, 2.71], "Al15": [5.14, 2.85, 4.36], "Al16": [1.05, 9.65, 5.52], "Al17": [4.01, 3.77, 7.15], "Al18": [10.53, 1.83, 4.26], "Al19": [8.96, 7.82, 1.98], "Al20": [1.14, 8.8, 1.33], "Al21": [8.56, 9.92, 9.48], "Al22": [2.88, 5.2, 4.97], "Al23": [10.39, 8.37, 7.39], "Al24": [2.62, 1.91, 9.52], "Al25": [9.21, 4.4, 7.42], "Al26": [1.63, 0.43, 1.91], "Al27": [6.62, 8.29, 3.85], "Al28": [11.25, 3.87, 10.9], "Al29": [7.09, 1.99, 6.51], "Al30": [5.28, 3.91, 1.31], "Mg31": [6.42, 8.4, 0.44], "Mg32": [6.76, 9.64, 7.0], "Mg33": [8.61, 10.13, 4.85], "Mg34": [3.24, 8.6, 4.04], "Mg35": [9.54, 4.7, 3.35], "Mg36": [6.44, 4.97, 5.8], "Mg37": [7.59, 2.41, 3.0], "Mg38": [1.14, 10.15, 9.04], "Mg39": [9.51, 1.0, 7.07], "Mg40": [8.37, 6.99, 5.31], "Mg41": [8.75, 4.52, 0.59], "Mg42": [4.3, 10.02, 1.06], "Mg43": [0.45, 5.89, 0.9], "Mg44": [6.89, 3.56, 8.7], "Mg45": [2.75, 2.63, 2.42], "O46": [10.46, 10.87, 4.7], "O47": [2.54, 9.39, 2.22], "O48": [1.3, 1.29, 8.51], "O49": [1.77, 8.66, 10.11], "O50": [1.33, 8.23, 4.53], "O51": [3.48, 6.61, 4.06], "O52": [3.31, 3.4, 8.81], "O53": [2.79, 4.26, 3.44], "O54": [5.02, 10.57, 7.17], "O55": [6.17, 4.46, 10.26], "O56": [7.74, 4.51, 2.29], "O57": [11.22, 9.96, 7.28], "O58": [10.61, 4.61, 1.73], "O59": [6.79, 0.56, 3.42], "O60": [9.0, 8.45, 8.53], "O61": [0.23, 3.79, 7.29], "O62": [2.77, 5.04, 6.8], "O63": [7.05, 7.43, 2.1], "O64": [9.5, 6.68, 3.57], "O65": [8.37, 9.09, 3.19], "O66": [1.2, 4.74, 10.0], "O67": [4.53, 8.32, 0.25], "O68": [2.71, 10.2, 5.5], "O69": [9.26, 2.89, 3.88], "O70": [8.2, 11.1, 6.63], "O71": [6.72, 2.97, 5.14], "O72": [2.91, 2.23, 6.52], "O73": [7.25, 8.64, 5.49], "O74": [3.59, 3.76, 0.94], "O75": [3.87, 0.73, 9.61], "O76": [3.85, 6.18, 9.47], "O77": [6.9, 10.19, 9.01], "O78": [8.41, 9.19, 0.7], "O79": [9.37, 0.44, 9.09], "O80": [1.0, 5.57, 5.15], "O81": [8.39, 5.31, 6.21], "O82": [0.62, 10.52, 1.11], "O83": [8.37, 2.8, 7.48], "O84": [9.88, 8.12, 5.76], "O85": [5.13, 9.24, 3.8], "O86": [0.14, 1.45, 6.0], "O87": [4.4, 1.28, 4.47], "O88": [6.14, 10.24, 1.61], "O89": [1.12, 1.51, 3.17], "O90": [9.79, 3.11, 10.33], "O91": [4.51, 4.16, 5.38], "O92": [5.55, 2.85, 2.65], "O93": [8.17, 1.18, 1.26], "O94": [6.62, 6.41, 4.37], "O95": [2.45, 6.37, 1.26], "O96": [9.14, 6.56, 0.51], "O97": [6.7, 7.16, 9.39], "O98": [1.72, 1.91, 0.62], "O99": [0.48, 6.57, 7.94], "O100": [3.46, 0.77, 2.1], "O101": [5.12, 5.5, 2.06], "O102": [5.79, 2.13, 7.78], "O103": [8.58, 5.16, 8.91], "O104": [5.59, 4.83, 7.69], "O105": [10.78, 8.09, 1.86]}}, "gap_in_hse06_ev": 5.0, "gap_in_r2scan_ev": 3.91, "levels": [{"charges": "0/−1", "above_valence_edge_in_hse06_ev": 5.17, "below_conduction_edge_in_hse06_ev": -0.16, "above_valence_edge_in_r2scan_ev": 4.24, "notes_on_hse06": ["Here it lies above the conduction edge, so charge −1 is at best metastable."]}, {"charges": "−1/−2", "above_valence_edge_in_hse06_ev": 5.35, "below_conduction_edge_in_hse06_ev": -0.34, "above_valence_edge_in_r2scan_ev": 4.55, "notes_on_hse06": ["Here it lies above the conduction edge, so charge −2 is at best metastable."]}, {"charges": "0/−2", "above_valence_edge_in_hse06_ev": 5.26, "below_conduction_edge_in_hse06_ev": -0.25, "above_valence_edge_in_r2scan_ev": 4.39, "notes_on_hse06": ["Here it lies above the conduction edge, so charge −2 is at best metastable."]}], "vertical_levels": [{"from_charge": "−1", "to_charge": "0", "above_valence_edge_in_hse06_ev": 3.75, "below_conduction_edge_in_hse06_ev": 1.25}, {"from_charge": "−2", "to_charge": "−1", "above_valence_edge_in_hse06_ev": 3.29, "below_conduction_edge_in_hse06_ev": 1.71}], "u_by_charge_in_hse06_ev": {"−1": 0.18}, "states_in_hse06": [{"charge": "0", "unpaired_electrons": 0, "lowest_of_the_charges_tried_at_fermi_levels": "throughout the gap", "unpaired_electrons_tried_in_either_method": [0], "starts": {"HSE06": 1, "r²SCAN": 4}, "largest_force_ev_per_angstrom": 0.026}, {"charge": "−1", "unpaired_electrons": 1, "carriers": "bound", "correction_included_in_hse06_ev": 0.2, "atoms_with_most_spin": [{"atom": "Mg44", "spin": 0.35, "bonds": "O at 1.97, O at 2.07, O at 2.15, O at 2.22 Å"}], "other_minima": [{"uncorrected_energy_over_this_in_hse06_ev": 0.34, "unpaired_electrons": 1}, {"uncorrected_energy_over_this_in_hse06_ev": 0.39, "unpaired_electrons": 1}], "unpaired_electrons_tried_in_either_method": [1], "starts": {"HSE06": 6, "r²SCAN": 13}, "largest_force_ev_per_angstrom": 0.024, "relaxed_positions_of_atoms_that_moved_over_0.15_angstrom": {"Mg44": [6.69, 3.26, 8.87], "O93": [8.3, 1.12, 1.4], "O102": [5.58, 2.18, 7.51], "O103": [8.72, 5.26, 8.94]}}, {"charge": "−2", "unpaired_electrons": 0, "carriers": "bound", "correction_included_in_hse06_ev": 0.83, "shortest_new_or_shortened_unbridged_contacts_between_the_films_cations": ["Al11–Mg44 at 2.67 Å"], "trapped_pairs": [{"what": "a pair of electrons", "mainly_on": [{"atom": "Al11", "share": 0.31, "bonds": "O at 1.80, O at 1.84, O at 1.84, Mg at 2.67 Å"}, {"atom": "Mg44", "share": 0.28, "bonds": "O at 1.95, O at 2.02, O at 2.40, Al at 2.67 Å"}]}], "unpaired_electrons_tried_in_either_method": [0], "starts": {"HSE06": 1, "r²SCAN": 23}, "largest_force_ev_per_angstrom": 0.009, "relaxed_positions_of_atoms_that_moved_over_0.15_angstrom": {"Al2": [3.39, 5.56, 2.38], "Al4": [10.86, 7.59, 4.26], "Al10": [0.95, 5.29, 6.68], "Al11": [5.19, 0.5, 8.77], "Al17": [4.06, 3.74, 6.99], "Al22": [2.91, 5.1, 4.79], "Al25": [9.1, 4.42, 7.51], "Al29": [7.06, 2.15, 6.33], "Al30": [5.48, 4.0, 1.27], "Mg35": [10.23, 4.83, 3.62], "Mg44": [6.37, 2.9, 8.88], "Mg45": [3.12, 2.63, 2.27], "O50": [1.36, 8.25, 4.69], "O51": [3.39, 6.54, 3.91], "O53": [2.62, 4.21, 3.29], "O54": [5.05, 10.69, 7.38], "O55": [6.04, 4.43, 10.04], "O56": [7.38, 4.35, 1.98], "O61": [0.12, 3.78, 7.16], "O62": [2.64, 4.9, 6.55], "O69": [9.41, 3.07, 3.83], "O71": [6.86, 3.06, 4.84], "O74": [3.67, 3.99, 0.92], "O75": [3.63, 0.48, 9.66], "O77": [6.88, 9.85, 9.05], "O80": [0.75, 5.51, 4.89], "O81": [8.27, 5.39, 6.35], "O91": [4.5, 4.17, 5.15], "O92": [5.27, 2.8, 2.57], "O93": [8.3, 1.16, 1.4], "O99": [0.56, 6.58, 7.7], "O102": [5.54, 2.62, 7.06], "O103": [8.86, 5.24, 9.04], "O104": [5.33, 5.13, 7.47], "O105": [10.83, 8.12, 2.19]}}]}